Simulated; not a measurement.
{"formula": "MgF2", "space_group": "P4_2/mnm", "property": "relaxed structure and ground state", "method": {"name": "SCAN", "program": "VASP 6.6.1", "in_general": "The crystal is relaxed with density functional theory in VASP, a plane-wave PAW code, using SCAN, a meta-GGA functional, with spin. DFT starts from a learned potential's guess (PET-MAD or PET-OMat) where that lies near the starting structure, and from the starting structure too where the guess goes far. A few collinear magnetic orders are tried wherever a moment survives, and the relaxation keeps the starting symmetry unless such an order lowers it. All this is at 0 K, for perfectly ordered crystals, without zero-point energy, spin–orbit coupling, a Hubbard U or long-range dispersion forces. VASP gives the energies, forces and stresses, and our own optimiser moves the atoms and the cell, with the stress corrected for the finite cutoff."}, "structure": {"cell": {"a": 4.597, "c": 3.026}, "sites": [["Mg", "2a", 0, 0, 0], ["F", "4f", 0.3029, 0.3029, 0]], "relaxed_in": "SCAN", "starting_structure": "a measured one from the Crystallography Open Database", "before_relaxation": {"space_group": "P4_2/mnm", "cell": {"a": 4.625, "c": 3.052}, "sites": [["Mg", "2a", 0, 0, 0], ["F", "4f", 0.303, 0.303, 0]]}}, "values": {"volume_Å3_per_atom": 10.66, "density_g_per_cm3": 3.23, "formation_energy_eV_per_atom": -3.882, "band_gap_eV": 8.06, "least_direct_gap_eV": 8.06, "magnetic_order": "none"}, "measured": ["Measured at an unlisted temperature: a = 4.625 Å and c = 3.052 Å (Baur, Acta Crystallographica, 1956; COD 9007434). The relaxed volume is 2.0% smaller. In the measured cell, the relaxed fractional coordinates put every atom within 0.01 Å of its measured place."], "notes_on_the_results": {"notes": ["Relaxed MgF₂: space group P4_2/mnm, 6 atoms in the primitive cell, 10.66 Å³ per atom, 3.23 g/cm³", "Neighbours: Mg has 6 F (2 at 1.97 and 4 at 1.98 Å) [MgF₆ octahedron, angles 81 to 99°]. F has 3 Mg (1 at 1.97 and 2 at 1.98 Å). The shortest Mg–Mg distance is 3.03 Å.", "Formation energy: −3.882 eV per atom, from hcp Mg (space group P6_3/mmc) and F₂ molecules.", "Magnetism: no moments survive from a start with parallel spins.", "Band gap (SCAN): 8.06 eV, direct, at Γ."]}, "run_times": {"this_calculation": ["VASP, SCAN single point, 2 runs (6 atoms): 28 s (72 k-points, spin-polarised, light settings) and 36 s (300 k-points) on 4 vCPUs (Intel Xeon).", "The learned potential PET-OMat, finite-difference Hessian to precondition DFT's relaxation (6 atoms): 8 s on 4 vCPUs (Intel Xeon).", "VASP, SCAN relaxation (6 atoms, 72 k-points, 3 steps): 58 s on 4 vCPUs (Intel Xeon).", "VASP, SCAN single point with band energies (6 atoms, 128 k-points, bands at 111 k-points): 83 s on 4 vCPUs (Intel Xeon).", "Together these used 14 vCPU-minutes."]}}